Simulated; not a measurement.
{"material": "amorphous Zr₃₉Ti₃₅Si₂₆ oxide", "family": "amorphous high-κ oxides", "design": {"base": "Zr", "second": "Ti", "second_percent": 35, "third": "Si", "third_percent": 26, "fourth": null, "fourth_percent": 0, "nitrogen": 0}, "nominal_atomic_percent": {"O": 66.67, "Si": 8.67, "Ti": 11.67, "Zr": 13.0}, "method": "One cell of this glass, which learned potentials quenched from the melt and DFT then relaxed. One cell's values scatter about the glass's. Springs kept the hot anions from pairing. So fast a quench leaves more disorder than a real glass has, and the composition may really crystallise or unmix. VASP then calculated the cells in r²SCAN+rVV10 at one k-point, without spin. A cell counts as relaxed if no force is over 0.15 eV/Å. A learned potential proposes how the ions follow a strain or a field, and directions in which it slides are pinned. That can leave one cell's modulus a fifth too high. The moduli are Voigt's averages, an upper bound. Neighbours are counted within 1.32 times the cation's usual distance to its three nearest anions, and their means are over the cations. The mean bond length averages each kind of bond's median. The formation energy is from the elements' crystals and molecules, whose runs had their own cutoff and k-meshes, with no correction. The electrons' responses are plain r²SCAN's. The spectrum is of independent electrons on a finer mesh, with the empty bands raised by HSE06's shift. Tauc's line is fitted where α is 30,000 to 200,000 per cm, and no gap is given where it ends well below the cells' lowest transitions. The index is at 633 nm, from ε∞ in a finite field, with that spectrum's dispersion.", "check_against_measurements": {"summary": "Against measurements on dense films and bulk glasses of oxides and oxynitrides, this method's mean error, and its root-mean-square error in a change, were: density 1% low and 5% (45 cases); Young's modulus 18% low and 21% (29 cases); index 1% high and 3% (34 cases); dielectric constant κ 3% low and 37% (76 cases); Tauc gap 13% low and 23% (31 cases, and 1 with no value). Over amorphous materials of all sorts, they were 1% high and 2% for 50 bond lengths, and 1% high and 13% for 53 coordination numbers. No formation energy or thermal conductivity was compared.", "properties": {"density": {"bar": "met", "least_change_taken_as_resolved": "12%"}, "Young's modulus": {"bar": "missed, with an error in a change of 21% (23% among films), against a bar of 11% and 64% for predicting no change", "least_change_taken_as_resolved": "26%"}, "refractive index": {"bar": "missed, with an error in a change of 4.1% among films, against a bar of 3.5% and 19% for predicting no change", "least_change_taken_as_resolved": "7%"}, "dielectric constant κ": {"bar": "missed, with an error in a change of 37% (45% among films), against a bar of 15% and 90% for predicting no change", "least_change_taken_as_resolved": "57%"}, "Tauc gap": {"bar": "missed, with an error in a change of 23%, against a bar of 9% and 39% for predicting no change", "least_change_taken_as_resolved": "26%"}, "mean bond length": {"bar": "missed, with an error in a change of 2.7% among films, against a bar of 2% and 22% for predicting no change", "least_change_taken_as_resolved": "4%"}, "mean coordination number": {"bar": "missed, with an error in a change of 13% (15% among films), against a bar of 10% and 69% for predicting no change", "least_change_taken_as_resolved": "17%"}}}, "known_limit": "In the comparison with measurements, five of nine films with much La or Zr had a calculated κ of 1.6 to 1.8 times the measured one, though two of LaLuO₃ had a third too little. So a rise in κ that comes from adding either may not be real.", "atoms_in_the_cell": {"O": 64, "Si": 8, "Ti": 11, "Zr": 13}, "density_g_per_cm3": 3.971, "youngs_modulus_gpa": 99.653, "mean_coordination": 5.531, "mean_bond_length_angstrom": 1.967, "formation_energy_ev_per_atom": -3.329, "static_dielectric_constant": 17.477, "refractive_index": 2.039, "tauc_gap_ev": 4.218, "bulk_modulus_gpa": 80.468, "shear_modulus_gpa": 38.518, "electronic_dielectric_constant": 3.998, "hse06_gap_between_levels_at_gamma_ev": 4.06, "failures": [], "structure_from_the_learned_potential": {"cubic_cell_side_angstrom": 10.743, "positions_angstrom": {"O": [[3.347, 4.336, 10.48], [2.055, 6.756, 3.578], [1.144, 8.65, 8.892], [4.507, 6.604, 9.385], [0.656, 3.804, 7.491], [1.731, 9.913, 4.253], [8.3, 1.96, 10.497], [4.134, 5.726, 1.762], [2.239, 6.513, 7.612], [4.191, 10.132, 6.324], [8.863, 5.84, 10.44], [0.348, 5.501, 5.507], [7.761, 6.287, 3.488], [9.178, 2.632, 6.492], [5.759, 1.009, 2.698], [3.42, 0.389, 1.671], [6.589, 5.825, 1.146], [0.344, 10.254, 6.741], [8.099, 8.547, 0.503], [9.169, 4.597, 1.714], [1.703, 6.418, 10.224], [3.355, 7.643, 5.796], [10.471, 1.706, 8.875], [6.716, 0.229, 9.033], [10.444, 10.427, 2.139], [0.044, 2.271, 1.144], [4.573, 2.652, 5.975], [6.4, 4.691, 4.931], [3.053, 5.012, 5.515], [7.057, 6.931, 9.182], [9.069, 3.848, 8.92], [2.404, 0.228, 8.016], [4.61, 1.79, 8.492], [5.749, 8.806, 8.341], [1.838, 2.116, 5.802], [8.292, 0.039, 6.951], [9.335, 10.086, 4.329], [7.314, 2.249, 4.471], [10.412, 1.857, 3.893], [0.747, 3.939, 10.028], [6.518, 8.499, 5.588], [8.811, 8.199, 7.923], [8.007, 5.327, 6.622], [9.369, 10.392, 9.405], [3.497, 1.195, 4.131], [4.409, 4.323, 7.857], [8.388, 1.105, 2.394], [1.585, 3.792, 3.813], [3.808, 9.748, 10.005], [6.828, 3.334, 2.083], [10.644, 6.381, 8.311], [5.32, 6.851, 4.166], [6.753, 2.835, 7.347], [4.564, 9.593, 3.548], [9.419, 4.296, 4.334], [6.131, 4.152, 10.043], [5.554, 6.546, 6.971], [4.153, 3.922, 3.417], [10.077, 7.141, 2.735], [1.08, 0.099, 10.488], [1.928, 8.677, 1.491], [8.707, 7.392, 5.446], [1.477, 4.824, 1.553], [0.314, 7.924, 5.084]], "Si": [[9.648, 0.542, 3.335], [7.034, 1.949, 2.916], [1.846, 4.877, 10.69], [5.67, 7.218, 8.454], [4.323, 0.35, 3.001], [5.102, 2.912, 7.493], [10.653, 3.338, 8.806], [1.256, 7.046, 8.805]], "Ti": [[4.814, 8.574, 5.023], [1.708, 6.803, 5.434], [3.793, 5.747, 6.956], [4.899, 5.287, 10.66], [2.755, 5.186, 2.914], [6.919, 6.634, 5.344], [2.574, 10.041, 0.512], [3.283, 2.954, 4.784], [7.697, 3.548, 5.738], [0.796, 10.437, 8.584], [9.667, 6.285, 4.394]], "Zr": [[9.88, 0.744, 0.353], [8.759, 6.06, 8.377], [8.42, 6.798, 1.41], [0.743, 8.738, 3.056], [7.945, 3.934, 0.189], [9.317, 9.313, 6.203], [10.644, 3.572, 2.53], [5.869, 5.188, 2.998], [2.315, 0.147, 5.848], [0.157, 3.377, 5.634], [4.613, 10.563, 8.381], [8.273, 1.486, 8.293], [7.707, 9.158, 9.33]]}}, "structure_relaxed_by_dft": {"cubic_cell_side_angstrom": 10.739, "positions_angstrom": {"O": [[3.367, 4.326, 10.476], [2.042, 6.767, 3.589], [1.17, 8.649, 8.886], [4.497, 6.615, 9.392], [0.677, 3.809, 7.481], [1.733, 9.906, 4.241], [8.301, 1.952, 10.471], [4.124, 5.731, 1.762], [2.223, 6.506, 7.592], [4.183, 10.109, 6.316], [8.845, 5.818, 10.444], [0.331, 5.49, 5.472], [7.74, 6.27, 3.496], [9.181, 2.626, 6.496], [5.75, 0.997, 2.67], [3.381, 0.402, 1.683], [6.579, 5.84, 1.16], [0.352, 10.267, 6.739], [8.125, 8.543, 0.484], [9.167, 4.588, 1.739], [1.731, 6.408, 10.214], [3.349, 7.626, 5.796], [10.475, 1.705, 8.86], [6.711, 0.237, 9.029], [10.445, 10.416, 2.145], [0.043, 2.266, 1.136], [4.562, 2.658, 5.985], [6.383, 4.685, 4.938], [3.046, 5.002, 5.517], [7.052, 6.939, 9.189], [9.079, 3.853, 8.909], [2.413, 0.236, 8.006], [4.616, 1.8, 8.492], [5.743, 8.808, 8.326], [1.832, 2.116, 5.785], [8.294, 0.017, 6.964], [9.308, 10.089, 4.333], [7.299, 2.236, 4.466], [10.409, 1.855, 3.887], [0.763, 3.929, 10.024], [6.5, 8.489, 5.586], [8.805, 8.178, 7.903], [8.019, 5.346, 6.593], [9.385, 10.375, 9.399], [3.513, 1.194, 4.146], [4.438, 4.342, 7.86], [8.385, 1.108, 2.382], [1.585, 3.794, 3.814], [3.818, 9.746, 10.01], [6.819, 3.334, 2.079], [10.634, 6.376, 8.342], [5.287, 6.832, 4.181], [6.769, 2.85, 7.336], [4.56, 9.58, 3.537], [9.348, 4.263, 4.373], [6.151, 4.177, 10.035], [5.552, 6.543, 6.976], [4.141, 3.931, 3.416], [10.068, 7.124, 2.76], [1.074, 0.099, 10.479], [1.927, 8.658, 1.47], [8.69, 7.413, 5.417], [1.487, 4.82, 1.554], [0.316, 7.936, 5.116]], "Si": [[9.642, 0.539, 3.331], [7.021, 1.942, 2.906], [1.863, 4.865, 10.688], [5.664, 7.22, 8.459], [4.312, 0.347, 2.997], [5.123, 2.921, 7.493], [10.661, 3.338, 8.796], [1.262, 7.044, 8.805]], "Ti": [[4.79, 8.586, 5.036], [1.689, 6.802, 5.452], [3.792, 5.743, 6.947], [4.906, 5.299, 10.664], [2.753, 5.201, 2.922], [6.899, 6.636, 5.341], [2.568, 10.039, 0.509], [3.282, 2.959, 4.784], [7.74, 3.566, 5.683], [0.806, 10.445, 8.581], [9.629, 6.265, 4.404]], "Zr": [[9.868, 0.726, 0.353], [8.745, 6.057, 8.375], [8.414, 6.796, 1.412], [0.76, 8.716, 3.05], [7.945, 3.917, 0.2], [9.33, 9.301, 6.198], [10.654, 3.56, 2.52], [5.852, 5.188, 3.005], [2.31, 0.15, 5.845], [0.161, 3.364, 5.637], [4.622, 10.567, 8.384], [8.266, 1.504, 8.273], [7.714, 9.163, 9.312]]}}, "run_times": ["melt and quench on the learned potential PET-MAD-S 1.6 (with VASP's single points, to correct its pressure), 6 runs (96 to 102 atoms): 8,223 to 9,243 s each on 4 vCPUs (AMD EPYC).", "r²SCAN+rVV10 relaxation in VASP, 6 runs (96 to 102 atoms): 438 to 1,102 s each on 16 vCPUs (AMD EPYC, Intel Xeon).", "r²SCAN response to a field in VASP, 4 runs (96 to 102 atoms): 1,314 to 1,744 s each on 16 vCPUs (AMD EPYC, Intel Xeon).", "r²SCAN+rVV10 force constants in VASP, 4 runs (96 to 102 atoms): 566 to 881 s each on 16 vCPUs (AMD EPYC, Intel Xeon).", "r²SCAN+rVV10 elastic constants in VASP, 6 runs (96 to 102 atoms): 742 to 1,659 s each on 16 vCPUs (AMD EPYC, Intel Xeon).", "HSE06 levels in VASP, 4 runs (96 to 102 atoms): 204 to 336 s each on 16 vCPUs (AMD EPYC, Intel Xeon).", "r²SCAN optical spectrum in VASP, 4 runs (96 to 102 atoms): 632 to 1,307 s each on 16 vCPUs (AMD EPYC, Intel Xeon)."]}